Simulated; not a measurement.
{"step": "CH3NCH2* → CH2NCH2* + H*", "face": "tetragonal MoSi₂(110)", "about": "Part of a network of reactions for the thermal atomic layer deposition of MoSi2 on itself. The slab was cut from the crystal at rev-vdW-DF2's lattice (a = 3.215, c = 7.867 Å), and is 6.8 Å thick, with its lowest 50% of atoms held and Mo and Si outermost. In rev-vdW-DF2 its surface energy is 8% above that of the lowest face that was tried, (112), at chemical potentials midway between those of the film's equilibria with its two neighbouring solids. In rev-vdW-DF2's tests of this slab with Cl, CO and an adatom, a finer k-mesh than the energies' moved an energy of adsorption by up to 0.005 eV (0.2%), a wider cell (where the site was the same) by 0.007 eV (0.3%), and more held layers by 0.04 eV (2.1%), where the percentages are of those energies' mean size. The film is taken to be this form of the crystal, though it may grow in another, or be amorphous.", "method": "Plane-wave PAW DFT in our DFT code. rev-vdW-DF2 made the structures and vibrations, from starts that learned potentials proposed, and r²SCAN+rVV10, optB88-vdW and RPBE are single points on those structures. optB88-vdW is close kin to rev-vdW-DF2, so their agreement shows little, and RPBE has no dispersion, so it binds large fragments too weakly. A star marks what is adsorbed. Each fragment is alone in its cell on a clean face, where a film that grows is crowded and rough. Energies are electronic, with no zero-point energy unless they say so. The slab is Mo28Si56, with its lowest 42 atoms held, in a cell of 1.25 nm² by 25 Å, with a dipole correction. Its k-mesh is 2×2 shifted for structures and 3×3 for energies, which are extrapolated from a Gaussian smearing of 0.2 eV. Each energy had a search for lower electronic states. rev-vdW-DF2's also tested for a magnet, and the other methods have spin only where it found one. Wavenumbers are with the slab held still, so by the reduced mass the stretch of a bond to one of its atoms is too low, by up to about half where that atom is much the lighter. Reactants and products are each at their lowest found, and apart, from runs that aren't among those timed here. Free molecules and solids were relaxed in rev-vdW-DF2 too, in cells and meshes of their own, and each method has one cutoff for them and the slab. Atoms count as bonded within 1.22 times the sum of their covalent radii plus 0.1 Å, and hollows of different stacking aren't told apart.", "search": "The learned potential PET-MAD began 18 scans and 40 guesses with the bonds half made, and refined the lowest, which it also tried at 24 other places. Another learned potential climbed from 32 copies of the lowest tops. DFT tried 1 of the lowest paths, and a lower one may exist. Moves between sites and conformers are taken to be faster than the step. One calculator jumped between all these structures, which is the likely cause of any warning on its trajectory's energy.", "known_errors": ["Against 15 barriers of small molecules on Ru, Rh, Ir and NiAl, derived from measurements (three are those of functionals that match molecular beams, one of them RPBE), the mean absolute error was 0.41 eV (46% of the mean size) in rev-vdW-DF2, 0.50 (55%) in r²SCAN+rVV10, 0.35 (39%) in optB88-vdW and 0.16 (18%) in RPBE. On average rev-vdW-DF2 put the 7 from the gas 0.56 eV (77%) too low, the 5 splittings on the surface 0.29 eV (31%) too low and the 3 recombinations 0.28 eV (22%) too high. In rev-vdW-DF2, 29 differences between them of over 0.2 eV (0.87 on average) were 58% off, and 86% had the right sign. So rev-vdW-DF2 missed our pass mark (0.2 eV and 25%, with differences under 50% off and 85% right in sign). RPBE met it. Trends between faces are barely tested. No measured case had a halogen, a precursor or a large ligand, or was on Mo or a silicide.", "A random 162 steps were searched again on PET-MAD alone, about three times as hard and from another seed. In rev-vdW-DF2 its top was over 0.1 eV lower (about 14% of a typical barrier) in 24, and that much higher in 11. Only 10 of the lower ones were converged saddles that lead to the products, and those were at most 0.5 eV lower.", "As a test of the program alone, VASP made r²SCAN+rVV10 single points on the same structures for 1099 steps of smaller fragments without spin. Its barriers differed from our DFT code's by a mean 0.004 eV (0.6% of their mean size), and by at most 0.03."], "outcome": "The top is a saddle that was converged on DFT's forces, with a negative curvature along its mode. DFT relaxations from its two sides gave the structures before and after it. Those could stop at 0.05 eV/Å, so either may be a shelf and no true minimum.", "top_above_the_reactants_eV": {"rev-vdW-DF2": 0.9, "r²SCAN+rVV10": 0.98, "optB88-vdW": 1.0, "RPBE": 1.04, "range": "0.14 eV, 14% of their mean size (0.10 eV without RPBE)"}, "top_above_the_free_molecule_eV": {"rev-vdW-DF2": -1.25, "r²SCAN+rVV10": -1.38, "optB88-vdW": -1.09, "RPBE": 0.02, "range": "1.40 eV, 150% of their mean size (0.29 eV without RPBE)", "signs": "too near zero to tell"}, "reaction_energy_eV": {"rev-vdW-DF2": 0.48, "r²SCAN+rVV10": 0.58, "optB88-vdW": 0.51, "RPBE": 0.64, "range": "0.16 eV, 29% of their mean size (0.10 eV without RPBE)", "signs": "agree"}, "rates": {"about": "By transition-state theory, at kT/h over the highest in free energy of the top and the two sides, with no tunnelling, diffusion or count of equivalent paths. Where two fragments meet, a constant is per site, and is to be multiplied by both coverages. The adsorbate's atoms vibrate harmonically on a rigid slab, with imaginary modes and those under 50 cm⁻¹ raised to that, which understates the entropy of what is loosely bound.", "°C": [200, 300, 400], "forward": {"rev-vdW-DF2_zero_point_change_to_the_top_eV": -0.16, "rev-vdW-DF2_prefactor_over_the_top_at_300_°C_per_s": "4.3e+12", "log10_rate_constant_per_s": {"rev-vdW-DF2": [4.7, 6.2, 7.2], "r²SCAN+rVV10": [3.9, 5.5, 6.6], "optB88-vdW": [3.7, 5.3, 6.4], "RPBE": [3.2, 4.9, 6.1], "range": [1.5, 1.3, 1.1], "range_without_RPBE": [1.0, 0.9, 0.8]}}, "backward": {"rev-vdW-DF2_zero_point_change_to_the_top_eV": 0.02, "rev-vdW-DF2_prefactor_over_the_top_at_300_°C_per_s": "3.8e+12", "log10_rate_constant_per_s": {"rev-vdW-DF2": [7.8, 8.7, 9.2], "r²SCAN+rVV10": [8.1, 8.9, 9.4], "optB88-vdW": [7.2, 8.1, 8.8], "RPBE": [8.0, 8.8, 9.4], "range": [0.9, 0.8, 0.6], "range_without_RPBE": [0.9, 0.8, 0.6]}}, "from_the_gas": {"about": "Of an ideal gas that is trapped at every collision, and then either leaves or takes this step, on 15 sites a nm².", "collisions_per_site_and_s_at_10_Pa": [12000.0, 11000.0, 10000.0], "log10_chance_per_collision": {"rev-vdW-DF2": [0.0, 0.0, 0.0], "r²SCAN+rVV10": [0.0, 0.0, 0.0], "optB88-vdW": [0.0, 0.0, 0.0], "RPBE": [-4.8, -4.9, -4.9], "range": [4.8, 4.9, 4.9], "range_without_RPBE": [0.0, 0.0, 0.0]}}}, "in_rev-vdW-DF2": {"apart": {"CH3NCH2*": "C to 1 Mo and 1 Si; N to 1 Mo and 1 Si", "CH2NCH2*": "C to 1 Mo; N to 1 Mo and 1 Si; C to 1 Mo and 1 Si", "H*": "H to 1 Mo"}, "along_the_path": {"before": {"eV_against_the_top_on_the_structures_mesh": -0.92, "parting_C5–H7_Å": 1.1, "bonded": "C to 1 Mo and 1 Si; N to 1 Mo and 1 Si"}, "top": {"eV_against_the_top_on_the_structures_mesh": 0.0, "parting_C5–H7_Å": 1.7, "bonded": "C to 1 Mo and 1 Si; H to 1 Mo (×2); N to 1 Mo and 1 Si; C to 1 Mo"}, "after": {"eV_against_the_top_on_the_structures_mesh": -0.22, "parting_C5–H7_Å": 2.39, "bonded": "C to 1 Mo and 1 Si; N to 1 Mo and 1 Si; C to 1 Mo; H to 1 Mo and 1 Si"}}, "at_the_top": {"bonds_to_the_slab_Å": {"C1–Si(s)": [1.95], "C1–Mo(s)": [2.6], "H3–Mo(s)": [2.17], "N4–Si(s)": [1.87], "N4–Mo(s)": [2.31], "C5–Mo(s)": [2.31], "H7–Mo(s)": [1.76]}, "own_bonds_Å": {"C1–H2": 1.1, "C1–H3": 1.15, "C1–N4": 1.46, "N4–C5": 1.4, "C5–H6": 1.1, "C5–H8": 1.1}, "bader_charge_e": -1.43, "bader_charges_e": {"C1": -0.33, "H2": 0.05, "H3": -0.03, "N4": -1.37, "C5": 0.28, "H6": 0.06, "H7": -0.15, "H8": 0.05}, "work_function_eV": {"clean": 4.45, "with_it": 3.94}, "d_band_centre_of_the_bonded_atoms_when_clean_eV": -0.11, "largest_move_of_a_slab_atom_Å": 0.23, "wavenumbers_cm-1": "791i 194 225 310 357 401 463 471 543 629 768 905 1019 1061 1125 1195 1222 1384 1423 1759 2446 2957 2977 3058", "structure_Å": "C1 0.00 0.00 1.63; H2 0.71 0.10 2.47; H3 -0.62 -0.92 1.91; N4 -0.88 1.15 1.47; C5 -0.71 2.34 2.19; H6 -1.61 2.90 2.42; H7 0.42 3.44 1.54; H8 -0.02 2.23 3.04; Si(s) 0.98 0.14 -0.05; Mo(s) -0.88 -1.75 -0.08; Si(s) -1.94 0.74 -0.02; Mo(s) -0.06 2.74 0.00"}}, "notes": ["No barrier was sought between the gas and its adsorbed state."], "run_times": ["a search for a fragment's poses with the learned potential PET-MAD (92 atoms): 597 s on 16 vCPUs (AMD EPYC).", "a search for a step's saddles with the learned potential PET-MAD (92 atoms): 2,254 s on 16 vCPUs (Intel Xeon).", "rev-vdW-DF2 search for a saddle and its ends in our DFT code, with the learned potential PET-MAD choosing the steps (92 atoms): 848 s on 16 vCPUs (Intel Xeon).", "rev-vdW-DF2 relaxation of a slab in our DFT code (84 atoms): 23 s on 16 vCPUs (AMD EPYC).", "rev-vdW-DF2 single point on a slab in our DFT code, with a search for lower electronic states, 3 runs (84 to 92 atoms): 23 to 483 s each on 16 vCPUs (AMD EPYC).", "r²SCAN+rVV10 single point on a slab in our DFT code, with a search for lower electronic states, 2 runs (84 to 92 atoms): 89 to 473 s each on 16 vCPUs (AMD EPYC, Intel Xeon).", "optB88-vdW single point on a slab in our DFT code, with a search for lower electronic states, 2 runs (84 to 92 atoms): 34 to 48 s each on 16 vCPUs (AMD EPYC).", "RPBE single point on a slab in our DFT code, with a search for lower electronic states, 2 runs (84 to 92 atoms): 37 to 57 s each on 16 vCPUs (AMD EPYC).", "searches for saddles and their ends with a learned potential, and not DFT (92 atoms): 25 s on one shared H100.", "rev-vdW-DF2 force constants of an adsorbate by finite differences in our DFT code, 2 runs (92 atoms): 276 to 1,473 s each on 16 vCPUs (AMD EPYC, Intel Xeon)."]}